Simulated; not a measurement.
{"title": "A matched pair for the selective deposition of Mo: MoO₂Cl₂, with aniline as the inhibitor, on Mo(110) and on crystalline HfO₂", "precursor": "MoO₂Cl₂ [dichlorodioxomolybdenum]", "inhibitor": "aniline", "co-reactant": "H₂ [hydrogen]", "series": ["Selective deposition: MoO₂Cl₂ [dichlorodioxomolybdenum], after aniline, on two surfaces. The first is bare Mo(110), and the second is each member in turn"], "method": "Plane-wave PAW DFT, on periodic slabs. Learned potentials quenched any glass and proposed the poses and paths, and r²SCAN+rVV10 refined the lowest, so it gives the structures, bond lengths and charges. The other functionals' energies are single points on those structures, with hybrids only where the slab has a gap. A lower pose or path may exist, and only a few sorts of first reaction were searched. On a layer those were up to three sorts at what is left of the surface, and one attack on the inhibitor.", "known_errors": "Such calculations failed our test of whether they predict a measured selectivity. A kinetic rule, which we fixed beforehand, turned their energies into a call of growth on one surface, on the other, or with no selectivity. It was right for 22 of 50 published cases (44%), where always saying “no selectivity” is right for 25. Of the 25 selective cases it got 6 and had 3 backwards, and it called 9 of the other 25 selective. Where all the functionals agreed it was right for 19 of 38. On 24 further cases it got 11, as does that same guess. This tests the slabs, the energies and that rule together, and says nothing of any one energy's accuracy. The simpler comparisons of rates that are given here weren't tested themselves, and neither they nor the methods' agreement should be read as a forecast of whether or where a film grows. Each surface is one small, ideal patch, which is taken to stay as it is. A rate is that of the most reactive site that was found, however scarce, so a face with few such sites can seem as reactive as one with many. Steps, grain boundaries, dirt, later reactions, the precursor's decomposition in the gas and the growth of nuclei are left out, so a ratio of first steps' rates isn't a film's selectivity. This method's transition states missed our check against measurements: r²SCAN+rVV10 put 18 of 19, mostly of small molecules on silicon and metals, lower against the gas than experiments do, and was off by 0.38 eV on average (76% of their mean size, or 3.7 decades in a rate at 250 °C), and rev-vdW-DF2 by 0.30 eV (59%). A second check judged r²SCAN+rVV10's mean errors by pass marks that we fixed beforehand. Its measurements are mostly of small molecules, and its desorptions mostly of weakly bound ones, near 200 K. The 55 free-energy barriers to desorption from metals were 22% off, mostly too high, which passes, but is no better than guessing one value for all (rev-vdW-DF2 was 30% off, mostly too low, and misses). Without Au and Ag r²SCAN+rVV10's error is 32%, which would miss. The 31 on bare oxides and graphite were 18% off, which passes (rev-vdW-DF2 was 29% off, and misses). The 20 prefactors of desorption were 1.5 decades off, mostly too high, which only just passes, but is no better than guessing one value for all. The 16 free-energy barriers to a first reaction on metals were 26% off, mostly too low, which misses (rev-vdW-DF2 was 26% off, mostly too low, and misses). The 14 free-energy barriers to a layer's decomposition on metals were 51% off, mostly too high, which misses, and is no better than guessing one value for all (rev-vdW-DF2 was 50% off, and misses). The worst was four times too high, in a perfect layer that left its fragments no free site, and 3 more layers gave no value. The 10 chances that a precursor reacts at a collision were 4.2 decades off, too high in 8, which misses, and is no better than guessing one value for all (rev-vdW-DF2 was 4.0 decades off, too high in 8, and misses). About half of those references are our estimates from the dose that saturates a face, whereas the calculation is for its best site. The 12 chances that H₂ or CH₄ reacts at a collision with a metal were 1.6 decades off, too high in 12, which passes (rev-vdW-DF2 was 1.0 decades off, too high in 10, and passes). The 43 full layers' densities were 27% off, which misses. On metals the outcome was right for 42 of 43 molecules that react on heating, and 18 of 27 that leave whole, which misses. Another 5 of its slowest cases hadn't ended. No rate was checked for a precursor of Mo, Ru or Hf, on a native oxide, or for any precursor on a layer.", "definitions": "Energies are electronic ones, in eV, with no zero-point term. A binding energy, a top and a reaction energy count from the surface and the molecule apart, and are negative where they lie lower. A reaction's top is its highest saddle, or what stands in for one, and its products may lie higher still. Its barrier is that top above the whole molecule's bound state, as it's given. No barrier was searched between that state and the gas or a path's start, so the desorption barrier is taken as the binding's size. A reaction's values are those of the site where its path was followed, and its product may lie lower at another. A table of the fastest reaction's rates takes each method's own fastest at each temperature. But on a layer each reaction's way in from the gas was followed too, and gives the top where it's the harder step. A layer's loss counts from the intact layer, with any co-reactant apart. It's that of one of the better-held molecules, so a weaker one may go sooner, and the last ones later. A method that has no value for it is given r²SCAN+rVV10's in the fates. Those and the uptakes are a freshly dosed layer's, before any co-reactant. A star marks what is bound to the surface, and ·H a molecule or ligand that has taken up a hydrogen.", "rates": {"about": "Rates are by transition-state theory, from each named method's energies on r²SCAN+rVV10's structures, with a value for each temperature. The spread is the range of the methods' logarithms. rev-vdW-DF2 and optB88-vdW are close kin, so their agreement shows little. Gases are ideal, with their translation, rigid rotation, symmetry number and spin. Calculated vibrations are r²SCAN+rVV10's harmonic ones, of the whole molecule and of the surface's light atoms that it engages. A small imaginary one counts as real, and any under 50 cm⁻¹ is raised to that. Vibrations from the clean face are r²SCAN+rVV10's harmonic ones for the same sort of state without the inhibitor, so they leave out any entropy that crowding takes. Estimated vibrations come from a rule of ours, which turns a gas's rigid motions into soft vibrations and is fitted to calculated ones, so their prefactors are only typical ones. On 919 calculated states, most of them outside that fit, it misses the free energy's thermal part by 12% on average (about 13-fold in a rate at 280 °C), and by far more with bulky ligands, so it's shifted to match a like calculated state where there is one. Every site is taken to cover 0.2 nm², to match the calculated one, to ignore its neighbours and to trap each molecule that strikes it while it's empty. Desorption follows from that by detailed balance. “At once” marks a constant over kT/h, about 10¹³ s⁻¹, where this theory fails and no spread is given. A reaction's rate is how fast an unreacted site is converted for good, if that were its only reaction. A product can fall back until its by-product leaves, or until a further step uses it up, which is assumed to take a second. Only the time that a site spends unreacted is counted, so a rate can exceed that step's. A reaction with no barrier, whose product lies below the bound molecule, is taken straight from the gas, with no wait as that molecule, so its rate is an upper limit. A layer's group that leaves as a molecule counts as lost only once it's in the gas. An H atom that splits off an arriving molecule on a metal is assumed not to return. The rate includes the wait for a molecule, so it can't exceed the collisions, and methods that all reach that limit may still differ on the barrier. Tunnelling, other conformers and a weakly bound molecule's free gliding are left out, so the spread isn't the whole error. These are single steps on an ideal face, and not rates of growth.", "celsius": [250, 400, 550], "pressures_Pa": {"precursor": 10, "inhibitor": 100, "co-reactant": 100}}, "surfaces": {"Mo(110)": {"is": "bare Mo(110)", "work_function_eV": {"r²SCAN+rVV10": 4.74}}, "crystalline HfO₂": {"is": "hydroxylated monoclinic HfO₂(-111), with 2.3 terminal OH and 2.3 bridging OH per nm²", "note": "A terminal OH can lean over to bridge two Hf at almost no change of energy, so an adsorbate can move it. On the like face of ZrO₂ every OH is bridging.", "slab's_band_edges_from_the_vacuum_eV": {"r²SCAN+rVV10": {"highest_filled": -7.01, "lowest_empty": -2.15}, "HSE06-D3(BJ)": {"highest_filled": -7.74, "lowest_empty": -1.76}}}}, "precursor_on_the_clean_surfaces": {"Mo(110)": {"doubts": ["Some of these results are doubtful; see the notes after them."], "whole_molecule": {"held_by": "4 bonds between its Mo and the face's Mo, 4 bonds between its O and the face's Mo and 5 bonds between its Cl and the face's Mo", "shortest_distances_Å": {"its Mo to the face's Mo": 2.39, "its O to the face's Mo": 1.91, "its Cl to the face's Mo": 2.51}, "its_most_stretched_bond": "Mo–Cl, by 27%", "bader_charge_of_the_bound_molecule_e": -2.42, "binding_energy_eV": {"r²SCAN+rVV10": -5.06, "rev-vdW-DF2": -4.54, "optB88-vdW": -4.52, "spread": "0.54 eV (11%)"}, "vibrations": "calculated", "desorption": {"log10_prefactor_per_second_at_400_C": 17.6, "log10_rate_constant_per_second": {"r²SCAN+rVV10": [-30.1, -19.5, -12.7], "rev-vdW-DF2": [-25.1, -15.5, -9.5], "optB88-vdW": [-24.9, -15.4, -9.4], "spread": [5.2, 4.1, 3.3]}}}, "fastest_reaction_by_r²SCAN+rVV10_at_400_C": {"equation": "MoO₂Cl₂ → MoO₂Cl* + Cl*", "doubts": ["Some of these results are doubtful; see the notes after them."], "sort": "scission of its Mo–Cl bond", "bader_charge_of_the_gas's_atoms_at_its_end_e": -2.71, "reaction_energy_eV": {"r²SCAN+rVV10": -5.98, "rev-vdW-DF2": -5.35, "optB88-vdW": -5.3, "spread": "0.68 eV (11%)"}, "vibrations": "calculated", "notes_on_the_results": {"doubts": ["No barrier was found on the path to its product, so its rate is an upper limit.", "Its reaction energy is that of a lower form of the product, to which no way was calculated."]}}, "other_reactions": [{"equation": "MoO₂Cl₂ → MoOCl* + O* + Cl*, in which further bonds part too", "doubts": ["Some of these results are doubtful; see the notes after them."], "r²SCAN+rVV10": {"reaction_energy_eV": -6.15}, "notes_on_the_results": {"doubts": ["Another proposed path, which might be lower, came to nothing in DFT.", "One of its bonds parts where no saddle was located, so its saddle is that of another stage.", "Bonds other than its own changed too, and the energies include that."]}}], "notes_on_the_results": {"doubts": ["The bound molecule has a bond far longer than in the gas (Mo–Cl, by 27%), so it's only loosely called whole.", "The single point of the bound molecule has a force of 0.18 eV/Å, where the run that made its structure had 0.02. That run had no spin, and the single point has moments."]}}, "crystalline HfO₂": {"cell": "1.31 nm², 126 atoms before the gas, 1×1 k-points and 540 eV", "whole_molecule": {"held_by": "1 bond between its O and the face's Hf, 2 bonds between its Mo and the face's O and 1 bond between its Cl and the face's Hf", "shortest_distances_Å": {"its O to the face's Hf": 2.17, "its Mo to the face's O": 2.06, "its Cl to the face's Hf": 2.63}, "its_most_stretched_bond": "Mo–Cl, by 12%", "bader_charge_of_the_bound_molecule_e": -0.19, "binding_energy_eV": {"r²SCAN+rVV10": -2.4, "rev-vdW-DF2": -1.89, "optB88-vdW": -2.06, "HSE06-D3(BJ)": -2.44, "ωB97M-V": -2.41, "spread": "0.55 eV (23%)"}, "vibrations": "calculated", "desorption": {"log10_prefactor_per_second_at_400_C": 18.2, "log10_rate_constant_per_second": {"r²SCAN+rVV10": [-3.6, 1.3, 4.3], "rev-vdW-DF2": [1.3, 5.1, 7.5], "optB88-vdW": [-0.3, 3.8, 6.4], "HSE06-D3(BJ)": [-4.0, 1.0, 4.1], "ωB97M-V": [-3.7, 1.2, 4.3], "spread": [5.3, 4.1, 3.4]}}}, "fastest_reaction_by_r²SCAN+rVV10_at_400_C": {"equation": "O–H* + MoO₂Cl₂ → O–MoO₂Cl* + HCl", "sort": "exchange of its Cl with the face's O–H", "lengths_at_its_top_Å": {"O–H, parting": 1.05, "H–Cl, forming": 1.83, "Mo–O, forming": 1.93}, "reaction_energy_with_the_by_product_in_the_gas_eV": {"r²SCAN+rVV10": -1.82, "rev-vdW-DF2": -1.46, "optB88-vdW": -1.57, "HSE06-D3(BJ)": -1.81, "ωB97M-V": -1.74, "spread": "0.36 eV (20%)"}, "desorption_barrier_of_the_by_product_eV": {"r²SCAN+rVV10": 0.51, "rev-vdW-DF2": 0.44, "optB88-vdW": 0.49, "HSE06-D3(BJ)": 0.54, "ωB97M-V": 0.41, "spread": "0.13 eV (25%)"}, "vibrations": "calculated and estimated", "log10_prefactor_per_second_at_400_C": 14.3, "notes_on_the_results": {"doubts": ["A path with a saddle 0.30 eV lower was passed over, for its poorer product or its other stages."]}}, "other_reactions": [{"equation": "MoO₂Cl₂ → MoO₂Cl* + Cl*", "r²SCAN+rVV10": {"reaction_energy_eV": -2.34}, "notes_on_the_results": {"doubts": ["No barrier was found.", "At 400 °C its product mostly falls back."]}}]}}, "inhibitor_on_the_clean_surfaces": {"Mo(110)": {"whole_molecule": {"held_by": "10 bonds between its C and the face's Mo and 1 bond between its N and the face's Mo", "shortest_distances_Å": {"its C to the face's Mo": 2.2}, "its_most_stretched_bond": "C–C, by 5%", "bader_charge_of_the_bound_molecule_e": -0.97, "binding_energy_eV": {"r²SCAN+rVV10": -3.47, "rev-vdW-DF2": -3.16, "optB88-vdW": -2.94, "spread": "0.53 eV (15%)"}, "vibrations": "calculated", "desorption": {"log10_prefactor_per_second_at_400_C": 18.8, "log10_rate_constant_per_second": {"r²SCAN+rVV10": [-14.3, -6.9, -2.2], "rev-vdW-DF2": [-11.3, -4.6, -0.3], "optB88-vdW": [-9.2, -2.9, 1.0], "spread": [5.1, 4.0, 3.2]}}}, "fastest_reaction_by_r²SCAN+rVV10_at_400_C": {"equation": "aniline → NHPh* + H*, by N–H scission", "doubts": ["Some of these results are doubtful; see the notes after them."], "sort": "scission of its N–H bond", "lengths_at_its_top_Å": {"N–H, parting": 1.4}, "bader_charge_of_the_gas's_atoms_at_its_end_e": -1.69, "reaction_energy_eV": {"r²SCAN+rVV10": -3.72, "rev-vdW-DF2": -3.34, "optB88-vdW": -3.16, "spread": "0.56 eV (15%)"}, "vibrations": "calculated", "log10_prefactor_per_second_at_400_C": 13.5, "notes_on_the_results": {"doubts": ["By r²SCAN+rVV10 at 400 °C its H could return within a second, so its rate holds only if that H is carried off.", "Its reaction energy is that of a lower form of the product, to which no way was calculated."]}}, "other_reactions": [{"equation": "aniline → C₆H₆N* + H*, by C–H scission", "r²SCAN+rVV10": {"reaction_energy_eV": -3.48}}]}, "crystalline HfO₂": {"cell": "1.31 nm², 126 atoms before the gas, 1×1 k-points and 540 eV", "whole_molecule": {"held_by": "1 bond between its N and the face's Hf and 1 hydrogen bond between its H and the face's O", "shortest_distances_Å": {"its N to the face's Hf": 2.41, "its H to the face's O": 1.93}, "bader_charge_of_the_bound_molecule_e": 0.06, "binding_energy_eV": {"r²SCAN+rVV10": -1.69, "rev-vdW-DF2": -1.47, "optB88-vdW": -1.66, "HSE06-D3(BJ)": -1.76, "ωB97M-V": -1.82, "spread": "0.35 eV (21%)"}, "vibrations": "calculated", "desorption": {"log10_prefactor_per_second_at_400_C": 17.9, "log10_rate_constant_per_second": {"r²SCAN+rVV10": [3.0, 6.3, 8.4], "rev-vdW-DF2": [5.1, 7.9, 9.7], "optB88-vdW": [3.3, 6.6, 8.6], "HSE06-D3(BJ)": [5.8, 8.0], "ωB97M-V": [1.7, 5.3, 7.6]}}}, "fastest_reaction_by_r²SCAN+rVV10_at_400_C": {"equation": "OH* + aniline → NHPh* + H₂O", "doubts": ["Some of these results are doubtful; see the notes after them."], "sort": "condensation of its N–H with the face's O–H group", "lengths_at_its_top_Å": {"N–H, parting": 1.66, "H–O, forming": 1.06, "Hf–N, forming": 2.27}, "reaction_energy_with_the_by_product_in_the_gas_eV": {"r²SCAN+rVV10": 0.19, "rev-vdW-DF2": 0.25, "optB88-vdW": 0.17, "HSE06-D3(BJ)": 0.02, "ωB97M-V": 0.16, "spread": "0.23 eV (121%)"}, "desorption_barrier_of_the_by_product_eV": {"r²SCAN+rVV10": 1.19, "rev-vdW-DF2": 1.03, "optB88-vdW": 1.07, "HSE06-D3(BJ)": 1.09, "ωB97M-V": 1.12, "spread": "0.16 eV (13%)"}, "vibrations": "calculated and estimated", "log10_prefactor_per_second_at_400_C": 13.9, "notes_on_the_results": {"doubts": ["Its top has no imaginary vibration among the atoms that were moved, so it's very flat, or needs more of the face to move.", "A path with a saddle 0.26 eV lower was passed over, for its poorer product or its other stages."]}}, "other_reactions": [{"equation": "aniline → NHPh* + H*, by N–H scission", "doubts": ["Some of these results are doubtful; see the notes after them."], "r²SCAN+rVV10": {"reaction_energy_eV": -0.99}, "notes_on_the_results": {"doubts": ["At 400 °C its product mostly falls back.", "Bonds changed as its surface was relaxed, so that may differ from its description.", "Its reaction energy is that of a lower form of the product, to which no way was calculated."]}}]}}, "inhibitor_layers": {"Mo(110)": {"form": "a layer of C₆H₆N from aniline, held by N–Mo and C–Mo bonds (aniline → C₆H₆N* + ½ H₂)", "molecules_in_the_cell": 4, "molecules_per_nm2": 2.6, "height_Å": 2.8, "bonds_to_the_face": {"N–Mo": {"for_each_molecule": 2.2, "mean_Å": 2.29}, "C–Mo": {"for_each_molecule": 9.5, "mean_Å": 2.43}}, "share_of_the_face_hidden_from_above": 0.93, "widest_opening_from_above_Å": 1.1, "widest_opening_with_one_missing_Å": 4.7, "energy_of_adding_the_first_eV": {"r²SCAN+rVV10": -3.3, "rev-vdW-DF2": -3.06, "optB88-vdW": -2.84, "spread": "0.46 eV (14%)"}, "loss_by_H₂": {"equation": "C₆H₆N* + H₂ → aniline + H*", "doubts": ["Some of these results are doubtful; see the notes after them."], "note": "In r²SCAN+rVV10 its top is crossed far faster than this, and the rate is set by the escape of what leaves.", "reaction_energy_with_the_by_product_adsorbed_eV": {"r²SCAN+rVV10": -0.27, "rev-vdW-DF2": -0.11, "optB88-vdW": -0.04, "spread": "0.23 eV (85%)"}, "reaction_energy_with_the_by_product_in_the_gas_eV": {"r²SCAN+rVV10": 2.42, "rev-vdW-DF2": 2.2, "optB88-vdW": 2.02, "spread": "0.40 eV (17%)"}, "the_same_with_the_product_settled_to_a_lower_form_which_the_rates_do_not_use_eV": {"r²SCAN+rVV10": 2.03, "rev-vdW-DF2": 1.83, "optB88-vdW": 1.66, "spread": "0.37 eV (18%)"}, "vibrations": "calculated", "notes_on_the_results": {"doubts": ["A stretch of its way has no located saddle, and a higher one may lie there.", "One of its bonds parts where no saddle was located, so its saddle is that of another stage.", "The layer is crowded, in that its weakest molecule gains 0.5 eV less than a lone one in r²SCAN+rVV10. Any one molecule's loss can relieve that, so a fast loss may only thin the layer."]}}}, "crystalline HfO₂": {"form": "a layer of C₆H₆N from aniline, held by N–Hf bonds, in place of some of the face's OH (aniline + OH* → C₆H₆N* + H₂O)", "molecules_in_the_cell": 6, "molecules_per_nm2": 4.6, "height_Å": 4.6, "bonds_to_the_face": {"N–Hf": {"for_each_molecule": 1.5, "mean_Å": 2.23}}, "hydrogen_bonds": {"its N–H to the face's O": {"for_each_molecule": 0.5}}, "share_of_the_face_hidden_from_above": 0.99, "widest_opening_from_above_Å": 0.2, "widest_opening_with_one_missing_Å": 1.9, "energy_of_adding_the_first_eV": {"r²SCAN+rVV10": 0.13, "rev-vdW-DF2": 0.24, "optB88-vdW": 0.12, "HSE06-D3(BJ)": -0.04, "ωB97M-V": 0.02, "spread": "0.28 eV (215%)"}, "notes_on_the_results": {"doubts": ["At 200 °C, with the inhibitor at 100 Pa and what it gives off at 0.1 Pa, this layer's free energy is about 1.2 eV a cell above that of a layer of 3 molecules, by r²SCAN+rVV10 and a lone molecule's thermal terms. So it would fill only with more of the inhibitor, or less of that gas."]}}}, "precursor_on_a_full_layer": {"Mo(110)": {"doubts": ["Some of these results are doubtful; see the notes after them."], "whole_molecule": {"held_by": "the charge that it has traded with the surface, with hydrogen bonding of its O to an inhibitor's H", "shortest_distances_Å": {"its O to an inhibitor's H": 1.97}, "height_of_its_Mo_above_the_undisturbed_layer's_highest_heavy_atom_Å": 2.9, "bader_charge_of_the_bound_molecule_e": -0.64, "binding_energy_eV": {"r²SCAN+rVV10": -1.15, "rev-vdW-DF2": -0.97, "optB88-vdW": -1.16, "spread": "0.19 eV (17%)"}, "vibrations": "estimated", "desorption": {"log10_prefactor_per_second_at_400_C": 16.4, "log10_rate_constant_per_second": {"r²SCAN+rVV10": [6.7, 8.9, 10.3], "rev-vdW-DF2": [8.4, 10.2, 11.3], "optB88-vdW": [6.6, 8.8, 10.2], "spread": [1.8, 1.4, 1.1]}}}, "fastest_reaction_by_r²SCAN+rVV10_at_400_C": {"equation": "[C₆H₅N]H* + MoO₂Cl₂ → [C₆H₅N]MoO₂Cl* + HCl, where the inhibitor's group is in square brackets", "sort": "an attack at the inhibitor's own N–H", "lengths_at_its_top_Å": {"N–H, parting": 1.59, "H–Cl, forming": 1.43, "Mo–N, forming": 1.98}, "reaction_energy_with_the_by_product_in_the_gas_eV": {"r²SCAN+rVV10": 0.08, "rev-vdW-DF2": 0.19, "optB88-vdW": 0.11, "spread": "0.11 eV"}, "desorption_barrier_of_the_by_product_eV": {"r²SCAN+rVV10": 0.6, "rev-vdW-DF2": 0.52, "optB88-vdW": 0.55, "spread": "0.08 eV (13%)"}, "vibrations": "estimated", "log10_prefactor_per_second_at_400_C": 11.5}, "other_reactions": [{"equation": "MoO₂Cl₂ → MoOCl₂* + O*", "doubts": ["Some of these results are doubtful; see the notes after them."], "notes_on_the_results": {"doubts": ["At 400 °C its product mostly falls back.", "The search moved inhibitors by up to 1.8 Å across the face, and the energies include that. No barrier to those moves was calculated, so the layer may block more than this shows."]}}], "notes_on_the_results": {"doubts": ["The bound precursor is partly or wholly an ion, with no bond to the face or the layer. Such ions repel, so this binding holds only for about one to a cell, and doesn't show that they would fill the sites. No hybrid checked that transfer of charge, which semilocal functionals tend to overstate."]}}}, "precursor_on_a_layer_with_one_molecule_missing": {"Mo(110)": {"not_searched": ["No further reaction was searched, since in the learned potential the precursor reacts freely with the face itself."], "whole_molecule": {"held_by": "bonding of its Mo to the face's Mo, bonding of its O to the face's Mo and bonding of its Cl to the face's Mo", "shortest_distances_Å": {"its Mo to the face's Mo": 2.38, "its O to the face's Mo": 2.07}, "height_of_its_Mo_above_the_undisturbed_layer's_highest_heavy_atom_Å": -0.3, "bader_charge_of_the_bound_molecule_e": -2.29, "binding_energy_eV": {"r²SCAN+rVV10": -5.66, "rev-vdW-DF2": -5.1, "optB88-vdW": -5.16, "spread": "0.56 eV (10%)"}, "vibrations": "estimated", "desorption": {"log10_prefactor_per_second_at_400_C": 18.2, "log10_rate_constant_per_second": {"r²SCAN+rVV10": [-35.3, -23.4, -15.8], "rev-vdW-DF2": [-29.9, -19.2, -12.4], "optB88-vdW": [-30.5, -19.6, -12.8], "spread": [5.4, 4.2, 3.4]}}}, "fastest_reaction_by_r²SCAN+rVV10_at_400_C": {"equation": "MoO₂Cl₂ → MoO₂Cl* + Cl*", "doubts": ["Some of these results are doubtful; see the notes after them."], "sort": "scission of its Mo–Cl bond", "lengths_at_its_top_Å": {"Mo–Cl, parting": 2.71}, "vibrations": "from the clean face and estimated", "log10_prefactor_per_second_at_400_C": 13.2, "notes_on_the_results": {"doubts": ["By r²SCAN+rVV10 at 400 °C its product mostly falls back, so its rate rests on the assumed further step, and would be higher if that is quicker, as when its parts move apart on the metal or one of them desorbs."]}}}}, "run_times": {"about": "Measured hours of all the calculations that this pair draws on, most of which other records share. A card is a GPU.", "programs": ["dft", "dft", "PET-MAD-S 1.6.0", "simple-dftd3 1.7"], "r²SCAN+rVV10": {"core_hours": 1229.24, "card_hours": 0.94}, "rev-vdW-DF2": {"core_hours": 168.14}, "optB88-vdW": {"core_hours": 159.3}, "HSE06-D3(BJ)": {"core_hours": 238.28}, "ωB97M-V": {"core_hours": 391.68}, "searches, and other runs": {"core_hours": 545.91, "card_hours": 0.35}}}